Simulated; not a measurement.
{"formula": "Ta3SiS6", "space_group": "P6_3/mcm", "property": "band gap", "method": {"name": "HSE06, without phonons or spin–orbit coupling, but for the values that name the coupling", "program": "dft", "known_error": "In our tests HSE06 closed several narrow gaps, of up to 0.3 eV, and an optical one of 0.75 eV. A zero can also be false where the real crystal has a lower symmetry."}, "notes": ["The calculation keeps the crystal's symmetry, so it could miss a gap that needs orbitals or charges to order, or atoms to pair."], "structure": {"cell": {"a": 5.747, "c": 13.08}, "sites": [["Ta", "2a", 0, 0, 0.25], ["Ta", "4c", "1/3", "2/3", 0.25], ["Si", "2b", 0, 0, 0], ["S", "12k", 0.3322, 0, 0.1297]], "relaxed_in": "r²SCAN", "starting_structure": "a guess, made by putting other elements into another crystal's structure, and relaxing or resizing it with learned potentials"}, "values": {"band_gap_eV": 0.0, "band_gap_with_spin_orbit_eV": 0.0}, "ground_state": {"method": "r²SCAN", "program": "dft", "energy_above_hull_meV_per_atom": 84, "band_gap_eV": 0.0, "band_gap_with_spin_orbit_eV": 0.0, "magnetic_order": "none"}, "notes_on_the_results": {"notes": ["When HSE06 is made self-consistent with spin–orbit coupling, there is still no gap."]}, "run_times": {"this_property": ["HSE06 single point with band energies (20 atoms, 50 k-points, bands at 6 k-points): 61 s on 16 vCPUs (Intel Xeon).", "HSE06 single point (20 atoms, 50 k-points): 51 s on 16 vCPUs (Intel Xeon).", "r²SCAN+SOC single point with band energies (20 atoms, 108 k-points, with a search for the band edges over many further k-points): 60 s on 16 vCPUs (Intel Xeon).", "HSE06+SOC single point with band energies (20 atoms, 50 k-points, bands at 3 k-points): 8.4 min on 16 vCPUs (Intel Xeon).", "Together these used 3.0 vCPU-hours."]}}